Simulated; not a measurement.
{"formula": "ScAuSn", "space_group": "F-43m", "property": "point defect", "of": {"defect": "Sb on Sn's site"}, "method": {"name": "HSE06 supercell at one k-point, with the atoms held where r²SCAN left them after a search in PBEsol, and corrected for its size", "program": "VASP 6.6.1, with our DFT code for the band gap and the permittivities, and pydefect 0.10.1 for the correction", "known_error": "Twenty donors' levels were 0.13 eV from measured ones on average, but the eight deeper than 0.1 eV were 0.3 off and the worst 1.2."}, "notes": ["Charges from +1 to −1 were calculated, in a supercell of 48 atoms whose images lie 11.2 Å apart. There, at one mean-value k-point, away from Γ, VASP relaxed ten defect structures with PBEsol, and then, with r²SCAN, the best at each charge that the defect held. A relaxation stops, often at its first step in the second functional, once it is predicted to gain under 4 meV more in the first or 8 meV in the second, and that gain is counted. One that runs out of steps may have up to 50 meV left. The size correction (after Kumagai and Oba) uses a static permittivity of 19.9.", "Only the nearest neighbours are listed, so longer bonds may be left out.", "A shallow level's depth isn't the hybrid's own, since the model takes its mass and permittivity from the study in r²SCAN.", "The remaining notes are on the crystal's structure and ground state.", "In an intermetallic compound, boride, carbide or silicide of a transition metal, the gap in r²SCAN can be too wide as well as too narrow.", "With spin–orbit coupling a gap in r²SCAN is usually too narrow, so it needn't be nearer the real one than the gap without."], "caution": "Some of these results are doubtful; see the notes after them.", "values": {"host_band_gap_eV": 0.31, "stable_charges": [1, 0], "transition_levels": [{"charges": "+1/0", "above_valence_band_eV": 0.29, "below_conduction_band_eV": 0.02, "kind": "shallow donor"}]}, "structure": {"cell": {"a": 6.464}, "sites": [["Sc", "4a", 0, 0, 0], ["Au", "4c", 0.25, 0.25, 0.25], ["Sn", "4b", 0.5, 0.5, 0.5]], "relaxed_in": "r²SCAN", "starting_structure": "a measured one from the Crystallography Open Database"}, "ground_state": {"method": "r²SCAN", "program": "our DFT code", "energy_above_hull_meV_per_atom": 0, "magnetic_order": "none"}, "notes_on_the_results": {"notes": ["VASP then ran HSE06 on two of the defect's structures and on the perfect cell, with the atoms held. Those are the states that were stable in r²SCAN or might become so, and the hybrid hasn't tested any other charge. The valence-band top is the perfect cell's highest level, moved by r²SCAN's step from its k-point to the true top, and the gap of 0.3 eV is HSE06's by our DFT code. These values leave out spin–orbit coupling, which narrows the ground state's gap by 0.14 eV.", "As the Fermi level rises through the gap, the defect's charge goes from +1 to 0. (+1/0) is shallow: no deeper state of its electron was found, and a hydrogen-like model with a calculated band mass of 0.53 free-electron masses binds it by roughly 0.018 eV. No negative state was found to be stable in the gap.", "Counting from the valence-band top, the study from r²SCAN's energies, in the same gap, has (+1/0) shallow, about 0.018 eV from the conduction-band bottom by a hydrogen-like model.", "At a charge of +1, it has 4 Au at 2.82 Å and 6 Sc at 3.26 Å, where Sn had 4 Au at 2.80 Å and 6 Sc at 3.23 Å.", "In HSE06 some of the charge is in a band at a charge of 0, so that state is left out.", "At a charge of −1 the extra electrons spread widely from each of the search's usual starting structures that settled in PBEsol, whose conduction band lies too low. So four distorted starting structures were relaxed again at a k-point where that band lies 0.54 eV higher. None gave a settled structure with those electrons localised in the gap. A DX centre isn't ruled out.", "These further numbers aren't settled. A state at a charge of 0 isn't counted, since some of the charge is in a band. If it is counted, then by HSE06's own states, at +1 and 0, (+1/0) lies 0.06 eV below the conduction-band bottom. The energy of so spread an electron depends on the cell. At its one k-point, the perfect crystal's lowest empty level lies 0.17 eV above the conduction-band bottom, and the electron gains up to 0.12 eV by exchange with itself."]}, "run_times": {"this_property": ["Our DFT code, r²SCAN single point (3 atoms, 5×5×5 k-mesh): 7 s on 4 vCPUs (AMD EPYC).", "Our DFT code, HSE06 single point with band energies (3 atoms, 6×6×6 k-mesh, bands at 1 k-point): 11 s on 16 vCPUs (AMD EPYC).", "Our DFT code, r²SCAN single point with band energies (3 atoms, 7×7×7 k-mesh, bands at 4 k-points): 8 s on 4 vCPUs (AMD EPYC).", "Our DFT code, r²SCAN DFPT Γ-point phonons, permittivity and Born charges with their ground state (3 atoms, 7×7×7 k-mesh, further k-points of its own for the field's response): 19 s on 4 vCPUs (AMD EPYC).", "pydefect, finite-size charge corrections, 10 runs: 2 s each on 4 vCPUs (AMD EPYC), summing to 20 s.", "Its runs, timed or not, include those on the perfect crystal, and the semilocal search for the defect's structures."]}}